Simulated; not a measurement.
{"formula": "BiMgIO6", "space_group": "P312", "property": "lattice thermal conductivity", "of": {"temperature_K": 300}, "method": {"name": "the phonons' Boltzmann equation with three-phonon, four-phonon and isotope scattering, and wave-like tunnelling between branches, on forces from r²SCAN", "program": "The DFT code, phono3py 4.13 and FourPhonon 1.3, with our own scripts for the force constants", "known_error": "In our test of r²SCAN near 300 K on 44 crystals that are bonded in three dimensions, it lay typically 13% above single crystals' measured values and 50% above polycrystals', and one in ten was off by a factor of 2."}, "notes": ["The crystal is taken as perfectly ordered, and any mixing of its elements on one kind of site, as in a solid solution, would usually lower the conductivity, and greatly if their masses differ widely.", "The conductivity is a mean over directions, for the perfect lattice as it is at 0 K, whether or not that survives to this temperature.", "The force constants were fitted to the forces in 158 randomly displaced supercells, with Born charges found by perturbation theory with r²SCAN.", "The strongest bonds set the cubic forces' share, which says little of a loosely held atom.", "The carriers' medians are weighted by the heat that each mode carries, and that of the free path needn't be the product of the other two. These medians follow whichever modes still carry the heat, so more scattering can raise them.", "Branches are counted from the lowest at each wavevector.", "The phonons' mesh has 1,331 wavevectors, and a listed mode's share of the heat is that of all its equivalent wavevectors together. The modes nearest Γ also stand for the longer waves that the mesh misses, so their shares, and those of the lowest frequencies, depend on the mesh.", "Tunnelling between branches is in the conductivity, and is left out of the shares of the heat and of the medians.", "Wavevectors q are in the reciprocal axes of the conventional cell.", "The vibrations are calculated without spin–orbit coupling, which can shift them with such heavy atoms.", "The remaining notes are on the crystal's structure and ground state.", "With spin–orbit coupling a gap in r²SCAN is usually too narrow, so it needn't be nearer the real one than the gap without."], "structure": {"cell": {"a": 5.225, "c": 4.936}, "sites": [["Bi", "1a", 0, 0, 0], ["Mg", "1d", "1/3", "2/3", 0.5], ["I", "1f", "2/3", "1/3", 0.5], ["O", "6l", 0.3796, 0.0252, 0.7151]], "relaxed_in": "r²SCAN", "starting_structure": "a calculated one from the Alexandria database"}, "values": {"conductivity_W_per_m_K": 4.9, "conductivity_by_axis_W_per_m_K": {"a": 5.1, "b": 5.1, "c": 4.6}, "isotopically_pure_conductivity_W_per_m_K": 4.9, "conductivity_in_100_nm_grains_W_per_m_K": 3.5, "conductivity_by_axis_within_one_100_nm_grain_W_per_m_K": {"a": 3.6, "b": 3.6, "c": 3.5}, "frequency_below_which_heat_is_carried_in_100_nm_grains_cm-1": {"50%": 77, "90%": 387}, "percent_of_heat_by_the_lowest_three_branches_in_100_nm_grains": 59, "lattice_thermal_diffusivity_mm2_per_s": 2.0, "isochoric_heat_capacity_MJ_per_m3_K": 2.4, "heat_carriers": {"median_free_path_nm": 24, "median_speed_km_per_s": 2.4, "median_lifetime_ps": 9.6, "percent_of_heat_capacity_that_carries_half_the_heat": 1.2}, "frequency_below_which_heat_is_carried_cm-1": {"50%": 61, "90%": 342}, "percent_of_heat_by_frequency_cm-1": {"0 to 50": 38, "50 to 100": 32, "100 to 150": 9, "150 to 200": 3, "200 to 250": 4, "250 to 300": 1, "300 to 350": 3, "350 to 400": 2, "400 to 450": 2, "450 to 500": 1, "over 500": 4}, "percent_of_heat_by_branch": {"1": 26, "2": 19, "3": 24, "4": 4, "5": 3, "6": 4, "7 to 27": 19}, "modes_that_carry_the_most_heat": [{"branch": 1, "at": "q = (1/11, 0, 1/11)", "equivalent_wavevectors": 12, "frequency_cm-1": 25, "speed_km_per_s": 2.9, "lifetime_ps": 74, "percent_of_heat": 6.7}, {"branch": 3, "at": "q = (1/11, 0, 0)", "equivalent_wavevectors": 6, "frequency_cm-1": 39, "speed_km_per_s": 5.6, "lifetime_ps": 32, "percent_of_heat": 6.2}, {"branch": 1, "at": "q = (1/11, 0, 0)", "equivalent_wavevectors": 6, "frequency_cm-1": 17, "speed_km_per_s": 2.4, "lifetime_ps": 100, "percent_of_heat": 3.8}, {"branch": 3, "at": "q = (1/11, 0, 1/11)", "equivalent_wavevectors": 12, "frequency_cm-1": 51, "speed_km_per_s": 5.2, "lifetime_ps": 12, "percent_of_heat": 3.6}, {"branch": 2, "at": "q = (1/11, 0, 1/11)", "equivalent_wavevectors": 12, "frequency_cm-1": 28, "speed_km_per_s": 3.5, "lifetime_ps": 27, "percent_of_heat": 3.6}, {"branch": 3, "at": "q = (0, 0, 1/11)", "equivalent_wavevectors": 2, "frequency_cm-1": 31, "speed_km_per_s": 5.0, "lifetime_ps": 34, "percent_of_heat": 1.8}, {"branch": 2, "at": "q = (1/11, 0, 0)", "equivalent_wavevectors": 6, "frequency_cm-1": 25, "speed_km_per_s": 3.5, "lifetime_ps": 24, "percent_of_heat": 1.8}, {"branch": 3, "at": "q = (1/11, 1/11, 0)", "equivalent_wavevectors": 6, "frequency_cm-1": 65, "speed_km_per_s": 4.9, "lifetime_ps": 12, "percent_of_heat": 1.4}], "heat_capacity_weighted_anharmonic_linewidth_percent_of_frequency": 1.5, "cubic_forces_at_classical_thermal_displacements_percent_of_harmonic": 14, "four_phonon_percent_of_heat_carrying_phonons_scattering": 7, "tunnelling_percent_of_conductivity": 5}, "ground_state": {"method": "r²SCAN", "program": "dft", "energy_above_hull_meV_per_atom": 0, "magnetic_order": "none"}, "notes_on_the_results": {"notes": ["The conductivity would be 8% higher without four-phonon scattering, and 1% lower in the relaxation-time approximation.", "Our own correction for the longest sound waves, which phono3py's mesh samples poorly, gives 11% of the conductivity.", "The grains' walls are taken to scatter every phonon. The conductivity in grains includes 0.23 W/(m K) of tunnelling, which was calculated again with the walls' scattering added to the modes' widths. The values by axis within one grain include tunnelling.", "Tunnelling isn't calculated again for the mean values without four-phonon scattering and with one isotope of each element, but is held at 0.23 W/(m K).", "By the fitted force constants, the lowest optical mode at Γ is 101 cm⁻¹, moving the atoms mostly along c, with 49% of its kinetic energy on Bi, 35% on O and 15% on I; and the lowest mode of the waves that double the cell, at L, is 51 cm⁻¹, moving the atoms mostly perpendicular to c, with 73% of its kinetic energy on Bi, 12% on I and 11% on O. A mode can be low because its atoms are heavy, so these shares needn't show which atom is held most loosely.", "A separate calculation of its harmonic spectrum, by frozen waves, found no imaginary mode at its own wavevectors.", "The remaining notes are on the crystal's structure and ground state.", "Without spin–orbit coupling, a wide gap in r²SCAN of an oxide of Bi is typically within about 10% of the measured edge of absorption."]}, "run_times": {"this_property": ["Drawing of randomly displaced supercells: 2 s on 4 vCPUs (Intel Xeon).", "r²SCAN single point, 148 runs: from 9 s (27 atoms, 9 k-points) to 52 s (45 atoms, 9 k-points) on 4 vCPUs (Intel Xeon), summing to 59 min.", "r²SCAN single point, 14 runs (45 atoms, 12 k-points): 5 to 21 s each on 16 vCPUs, summing to 2.5 min.", "r²SCAN DFPT permittivity and Born charges with their ground state (9 atoms, 150 k-points, further k-points of its own for the field's response): 24 s on 16 vCPUs (Intel Xeon).", "phono3py and FourPhonon, phonon Boltzmann transport with three-phonon scattering and randomly sampled four-phonon processes, after a fit of force constants to given forces (9 atoms, 1,331 three-phonon q-points): 4.2 min on 16 vCPUs (AMD EPYC).", "Together these used 5.8 vCPU-hours."]}}